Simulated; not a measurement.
{"material": "amorphous Ge₀.₇Hf₀.₃O₂ on monolayer MoTe₂", "family": "amorphous insulators on monolayer channels", "design": {"channel": "MoTe2", "host": "Ge", "guest": "Hf", "share": 0.3, "nitrogen": 0}, "what": "one periodic stack of amorphous Ge₀.₇Hf₀.₃O₂ and monolayer MoTe₂, with two interfaces", "formula": "Hf15Mo12Ge35H8O104Te24", "method": "A stack is periodic, with one perfect trigonal prismatic sheet of 12 formula units between the two faces of a film of the insulator. The film was melted and quenched alone by the learned potential PET-MAD, with every mass set to 25 u, and four hydrogens on each face, which extra anions balance (two H₂O in an oxide). Restraints kept it within 21 Å, the anions apart, and each hydrogen on an anion near its face. That potential, with D3's dispersion, laid the sheet on the film and set the stack's height. Then r²SCAN+rVV10 relaxed its atoms for up to about eight steps at Γ, and r²SCAN at one other k-point lined up the sheet and the film's middle by the potentials at their atoms. The insulator's edges are medians over 6 cells of the glass alone, which PET-MAD quenched and r²SCAN relaxed. They are from PBE0 with 1/ε∞ of exact exchange, in one snapshot of PET-MAD's zero-point and 300 K vibrations. The sheet is cut from the 2H crystal, as r²SCAN+rVV10 relaxes that. Its edges are the free sheet's in HSE06, each moved as spin–orbit coupling moves r²SCAN's. The code is our DFT code, but for the crystal, the spin–orbit shifts and the glass's ε∞, which are VASP's.", "check_against_measurements": {"summary": "This method failed its check, against 20 barriers for holes by photoemission on MoS₂ and WS₂ of one or more layers. A change of insulator was 1.31 eV off (root mean square), where 0.5 was allowed and predicting no change gives 1.28. The values were 1.0 eV off, and the worst, one each of TiO₂ and ZnO, 2.5 eV. Three changes of channel on silica were 0.95 eV off, against 0.57. Six conduction edges by internal photoemission were from 0.4 eV too low to 1.4 eV too high. These figures are from before hydrogen was tethered to the anions in the melt. The channel's gap, which the barrier for electrons subtracts, is unchecked, as are the density, the permittivity and the bonds.", "properties": {}}, "caveats": ["The barriers rest on the dipoles of the film's faces, which the potential and the assumed amount of hydrogen set, and the standard errors leave that out. The potential feels no long-range field, and nothing keeps a film unpolarised. So a stack's barriers are for the film's middle, between faces whose own can differ by 2 eV. An insulator that is grown on a sheet may meet it quite differently, and its screening of the sheet's gap isn't included.", "A stack has a gap if r²SCAN gives it over 0.3 eV at its one k-point. The others are averaged in, and the mean is unsound if they are the majority.", "By our own rule, a cell is partly crystallised if its cations' strongest Bragg peak is over half a perfect crystal's. Glassy ones have 0.15 to 0.4 of it, and some lie between.", "The hybrid's gaps of these glasses can miss those of real films by about 2 eV either way. Silica's is 9.9 eV against a measured 8.9 (Afanas'ev and Stesmans, 2000).", "The quick quench leaves defects in some films, such as molecules of water, or silicon with under four anions."], "this_stack": {"electron_barrier_ev": 0.158, "hole_barrier_ev": 5.059, "r2scan_gap_at_one_k_point_ev": 0.941}, "mean_of_all_stacks": {"electron_barrier_ev": 0.356, "hole_barrier_ev": 4.856, "percent_with_a_gap": 93.75}, "partly_crystallised": false, "strongest_bragg_peak_of_the_cations": 0.234, "closest_pair_across_without_hydrogen": {"atoms": "Te–O", "angstrom": 3.08}, "hydrogens_on_no_anion": 0, "oxygens_with_two_or_more_hydrogens": 0, "quench_ps": 15.3, "structure_from_learned_potential": {"lattice_angstrom": [[12.271, 0.0, 0.0], [-6.135, 10.627, 0.0], [0.0, 0.0, 25.451]], "sites_fractional": [["Mo", 0.183, 0.6604, 0.0612], ["Te", 0.8508, 0.3279, 0.9894], ["Te", 0.8509, 0.3281, 0.1309], ["Mo", 0.3522, 0.9955, 0.059], ["Te", 0.0182, 0.6612, 0.9895], ["Te", 0.0161, 0.662, 0.1312], ["Mo", 0.1837, 0.1614, 0.0584], ["Te", 0.8495, 0.8269, 0.9893], ["Te", 0.8494, 0.8265, 0.1304], ["Mo", 0.3496, 0.4949, 0.0597], ["Te", 0.0151, 0.1596, 0.9891], ["Te", 0.018, 0.1602, 0.1301], ["Mo", 0.518, 0.8274, 0.0617], ["Te", 0.1828, 0.4949, 0.9896], ["Te", 0.1828, 0.4932, 0.1312], ["Mo", 0.517, 0.3276, 0.0586], ["Te", 0.1834, 0.9932, 0.9885], ["Te", 0.1862, 0.9963, 0.1281], ["Mo", 0.6827, 0.6604, 0.06], ["Te", 0.35, 0.3288, 0.9882], ["Te", 0.3502, 0.3271, 0.1288], ["Mo", 0.85, 0.9936, 0.0602], ["Te", 0.5163, 0.6617, 0.9898], ["Te", 0.5159, 0.6592, 0.1313], ["Mo", 0.6842, 0.1619, 0.0602], ["Te", 0.3518, 0.8248, 0.9915], ["Te", 0.3503, 0.8297, 0.1312], ["Mo", 0.8509, 0.4945, 0.06], ["Te", 0.5183, 0.1609, 0.9883], ["Te", 0.5169, 0.1621, 0.1301], ["Mo", 0.0166, 0.8276, 0.0597], ["Te", 0.6848, 0.4953, 0.9887], ["Te", 0.6825, 0.4925, 0.1297], ["Mo", 0.0168, 0.3274, 0.06], ["Te", 0.6828, 0.9933, 0.9901], ["Te", 0.6848, 0.9961, 0.1315], ["O", 0.0425, 0.7716, 0.669], ["O", 0.0162, 0.9493, 0.7442], ["O", 0.1097, 0.7849, 0.794], ["Hf", 0.9805, 0.7933, 0.4556], ["O", 0.0497, 0.4457, 0.6292], ["O", 0.2518, 0.0108, 0.7224], ["O", 0.5599, 0.7924, 0.4113], ["O", 0.7923, 0.7168, 0.7686], ["O", 0.4094, 0.9079, 0.4532], ["Ge", 0.5654, 0.5645, 0.2834], ["Ge", 0.2344, 0.9127, 0.8266], ["O", 0.6383, 0.4184, 0.7674], ["Ge", 0.1938, 0.3329, 0.5364], ["O", 0.8344, 0.0257, 0.4022], ["Ge", 0.8878, 0.3855, 0.6224], ["Ge", 0.7707, 0.5622, 0.7789], ["Ge", 0.8369, 0.1701, 0.3978], ["O", 0.5747, 0.7214, 0.5757], ["O", 0.1566, 0.2584, 0.5996], ["O", 0.1751, 0.9323, 0.4455], ["O", 0.0223, 0.3149, 0.2415], ["O", 0.3419, 0.3992, 0.5082], ["Hf", 0.5384, 0.8023, 0.3347], ["O", 0.9551, 0.27, 0.3522], ["Ge", 0.6277, 0.1839, 0.6638], ["O", 0.6427, 0.5346, 0.5844], ["O", 0.0056, 0.9754, 0.4205], ["O", 0.6925, 0.146, 0.3771], ["O", 0.8616, 0.7589, 0.6061], ["O", 0.1269, 0.1979, 0.7133], ["Ge", 0.6409, 0.1101, 0.3109], ["O", 0.2839, 0.6792, 0.2487], ["O", 0.2563, 0.4858, 0.8315], ["Hf", 0.958, 0.3973, 0.4877], ["O", 0.6741, 0.6415, 0.2324], ["O", 0.9385, 0.0712, 0.2943], ["Ge", 0.4898, 0.3961, 0.7529], ["O", 0.5007, 0.3818, 0.4355], ["O", 0.4732, 0.5086, 0.7898], ["O", 0.0213, 0.5572, 0.5382], ["Ge", 0.0931, 0.4169, 0.829], ["O", 0.1453, 0.6899, 0.6133], ["O", 0.5952, 0.3169, 0.6404], ["O", 0.3058, 0.1469, 0.4674], ["O", 0.7131, 0.8622, 0.3192], ["Ge", 0.5032, 0.0362, 0.4919], ["O", 0.9126, 0.8778, 0.8519], ["O", 0.8701, 0.4397, 0.4371], ["O", 0.6493, 0.7064, 0.8672], ["Ge", 0.1669, 0.74, 0.6794], ["O", 0.3273, 0.0189, 0.3713], ["O", 0.0242, 0.3172, 0.8828], ["O", 0.7293, 0.904, 0.7938], ["Ge", 0.8208, 0.6276, 0.3361], ["O", 0.3406, 0.2172, 0.3342], ["O", 0.7711, 0.1711, 0.269], ["O", 0.0379, 0.9045, 0.2276], ["O", 0.6936, 0.0926, 0.6312], ["Ge", 0.7549, 0.1159, 0.5688], ["Hf", 0.9137, 0.0372, 0.4765], ["Hf", 0.9872, 0.6974, 0.5777], ["O", 0.6361, 0.0421, 0.5203], ["Ge", 0.4365, 0.7937, 0.7122], ["Ge", 0.0536, 0.6249, 0.7816], ["O", 0.3861, 0.0022, 0.8008], ["O", 0.3095, 0.6559, 0.5652], ["O", 0.7921, 0.3085, 0.6757], ["O", 0.0348, 0.9849, 0.6483], ["Ge", 0.764, 0.797, 0.8218], ["O", 0.7773, 0.5738, 0.8494], ["O", 0.8496, 0.5083, 0.6113], ["O", 0.3919, 0.2372, 0.7705], ["Hf", 0.286, 0.3586, 0.6656], ["O", 0.2297, 0.3797, 0.3046], ["O", 0.7678, 0.8594, 0.6856], ["O", 0.3275, 0.8422, 0.6942], ["O", 0.5852, 0.6186, 0.4765], ["O", 0.8787, 0.5267, 0.3221], ["Hf", 0.0468, 0.0689, 0.5787], ["Ge", 0.9231, 0.2013, 0.286], ["O", 0.2988, 0.0236, 0.2611], ["Ge", 0.1525, 0.065, 0.6972], ["Ge", 0.6691, 0.7669, 0.4409], ["O", 0.4895, 0.2915, 0.5434], ["O", 0.5533, 0.1816, 0.4599], ["Hf", 0.193, 0.0947, 0.3977], ["O", 0.2604, 0.8533, 0.8847], ["O", 0.8697, 0.0705, 0.5591], ["O", 0.5833, 0.9318, 0.7175], ["O", 0.5357, 0.9524, 0.3037], ["O", 0.1748, 0.0141, 0.8393], ["Hf", 0.4046, 0.1734, 0.6013], ["Ge", 0.2247, 0.6729, 0.3117], ["O", 0.8825, 0.2061, 0.4641], ["O", 0.0866, 0.186, 0.5066], ["Ge", 0.0022, 0.1869, 0.7544], ["Ge", 0.4421, 0.4804, 0.4553], ["Ge", 0.4687, 0.2569, 0.4773], ["Ge", 0.0338, 0.9874, 0.8124], ["Ge", 0.4076, 0.1078, 0.7492], ["Ge", 0.1458, 0.5578, 0.5777], ["O", 0.4376, 0.692, 0.6659], ["O", 0.2081, 0.182, 0.2418], ["O", 0.9095, 0.6688, 0.3964], ["O", 0.1602, 0.2356, 0.3992], ["Ge", 0.3934, 0.1071, 0.3146], ["Ge", 0.7316, 0.9477, 0.7273], ["Ge", 0.3095, 0.3054, 0.2847], ["O", 0.2664, 0.457, 0.7218], ["O", 0.1146, 0.8343, 0.5333], ["O", 0.1246, 0.4268, 0.533], ["O", 0.132, 0.6192, 0.7251], ["O", 0.1439, 0.747, 0.3342], ["O", 0.2194, 0.078, 0.5659], ["O", 0.4578, 0.4117, 0.259], ["O", 0.0231, 0.3333, 0.7706], ["Hf", 0.8856, 0.9227, 0.3444], ["O", 0.3476, 0.752, 0.3591], ["Ge", 0.3529, 0.5438, 0.7754], ["Hf", 0.997, 0.5565, 0.3844], ["O", 0.9017, 0.5579, 0.7574], ["Hf", 0.1801, 0.4016, 0.3795], ["O", 0.5617, 0.1591, 0.7285], ["O", 0.3554, 0.5033, 0.4078], ["O", 0.1256, 0.5214, 0.3361], ["O", 0.3837, 0.0273, 0.5369], ["O", 0.6533, 0.5552, 0.3366], ["O", 0.0994, 0.0021, 0.3293], ["O", 0.8562, 0.1049, 0.7239], ["O", 0.7969, 0.7808, 0.4062], ["Ge", 0.1545, 0.0257, 0.2642], ["O", 0.2904, 0.1873, 0.6579], ["O", 0.0843, 0.4504, 0.4305], ["O", 0.1055, 0.7047, 0.4363], ["O", 0.024, 0.1261, 0.8142], ["Hf", 0.7169, 0.7006, 0.552], ["Ge", 0.425, 0.6418, 0.6011], ["O", 0.7537, 0.594, 0.6874], ["Hf", 0.2652, 0.8391, 0.4025], ["O", 0.0597, 0.5398, 0.8349], ["O", 0.3455, 0.4776, 0.6061], ["O", 0.8679, 0.6822, 0.5134], ["O", 0.9865, 0.9474, 0.5198], ["O", 0.4045, 0.7061, 0.7711], ["O", 0.7519, 0.8591, 0.496], ["O", 0.478, 0.6383, 0.2966], ["O", 0.4783, 0.084, 0.6328], ["O", 0.5523, 0.1859, 0.3004], ["Hf", 0.8813, 0.7894, 0.686], ["Ge", 0.6956, 0.4824, 0.6362], ["O", 0.4641, 0.4204, 0.688], ["Ge", 0.2313, 0.9914, 0.5118], ["O", 0.8417, 0.2902, 0.5618], ["O", 0.8784, 0.7724, 0.303], ["H", 0.9782, 0.8419, 0.2534], ["H", 0.3363, 0.6405, 0.2509], ["H", 0.7498, 0.7086, 0.2491], ["H", 0.1073, 0.3534, 0.2561], ["H", 0.3476, 0.8751, 0.8853], ["H", 0.7533, 0.4933, 0.865], ["H", 0.6578, 0.6332, 0.8741], ["H", 0.0112, 0.2352, 0.873]]}, "structure_after_r2scan": {"lattice_angstrom": [[12.271, 0.0, 0.0], [-6.135, 10.627, 0.0], [0.0, 0.0, 25.451]], "sites_fractional": [["Mo", 0.1889, 0.6513, 0.0583], ["Te", 0.8577, 0.3194, 0.9881], ["Te", 0.8577, 0.3192, 0.128], ["Mo", 0.3611, 0.9901, 0.057], ["Te", 0.0253, 0.6527, 0.9865], ["Te", 0.0246, 0.6534, 0.1297], ["Mo", 0.19, 0.1519, 0.0568], ["Te", 0.8569, 0.8174, 0.988], ["Te", 0.8556, 0.8166, 0.127], ["Mo", 0.358, 0.4883, 0.0574], ["Te", 0.024, 0.1518, 0.9866], ["Te", 0.0251, 0.1515, 0.1285], ["Mo", 0.5296, 0.8191, 0.0581], ["Te", 0.1905, 0.4866, 0.9872], ["Te", 0.1913, 0.4856, 0.1287], ["Mo", 0.5269, 0.3181, 0.0568], ["Te", 0.1915, 0.9858, 0.9865], ["Te", 0.1942, 0.9878, 0.1267], ["Mo", 0.6871, 0.6485, 0.0575], ["Te", 0.3585, 0.3203, 0.9869], ["Te", 0.3588, 0.3193, 0.1265], ["Mo", 0.8583, 0.987, 0.0576], ["Te", 0.5237, 0.6517, 0.9865], ["Te", 0.5234, 0.6512, 0.1291], ["Mo", 0.6894, 0.1507, 0.0578], ["Te", 0.3614, 0.8188, 0.9898], ["Te", 0.3605, 0.8216, 0.1272], ["Mo", 0.8592, 0.4884, 0.0578], ["Te", 0.5264, 0.1527, 0.9855], ["Te", 0.5253, 0.1533, 0.129], ["Mo", 0.0262, 0.8183, 0.0577], ["Te", 0.6922, 0.4857, 0.9864], ["Te", 0.6905, 0.484, 0.1284], ["Mo", 0.0256, 0.3184, 0.0579], ["Te", 0.6925, 0.9861, 0.9866], ["Te", 0.6931, 0.9865, 0.1293], ["O", 0.0445, 0.7757, 0.6676], ["O", 0.0192, 0.9549, 0.7438], ["O", 0.1042, 0.7855, 0.7899], ["Hf", 0.9775, 0.7941, 0.457], ["O", 0.049, 0.4466, 0.6298], ["O", 0.2532, 0.011, 0.7194], ["O", 0.5569, 0.7943, 0.4122], ["O", 0.7992, 0.727, 0.7635], ["O", 0.4085, 0.91, 0.4549], ["Ge", 0.564, 0.5646, 0.2856], ["Ge", 0.2295, 0.9047, 0.8268], ["O", 0.6355, 0.4169, 0.764], ["Ge", 0.1926, 0.3339, 0.5369], ["O", 0.8327, 0.0281, 0.4036], ["Ge", 0.8872, 0.3875, 0.6244], ["Ge", 0.7694, 0.5651, 0.7678], ["Ge", 0.8362, 0.173, 0.3989], ["O", 0.5744, 0.723, 0.5755], ["O", 0.1548, 0.2606, 0.6001], ["O", 0.1717, 0.9349, 0.4474], ["O", 0.0198, 0.3193, 0.2433], ["O", 0.341, 0.4004, 0.509], ["Hf", 0.5354, 0.803, 0.3352], ["O", 0.9545, 0.2737, 0.354], ["Ge", 0.6265, 0.1848, 0.6653], ["O", 0.6434, 0.5387, 0.5862], ["O", 0.0039, 0.9782, 0.4216], ["O", 0.6908, 0.1475, 0.3797], ["O", 0.8618, 0.7617, 0.6078], ["O", 0.1292, 0.202, 0.7137], ["Ge", 0.6381, 0.1136, 0.3133], ["O", 0.2808, 0.7014, 0.2495], ["O", 0.2529, 0.4906, 0.8312], ["Hf", 0.9553, 0.4, 0.4887], ["O", 0.6706, 0.6374, 0.2342], ["O", 0.9355, 0.0741, 0.2968], ["Ge", 0.4855, 0.3925, 0.753], ["O", 0.5001, 0.3852, 0.4368], ["O", 0.4667, 0.5026, 0.7904], ["O", 0.0211, 0.5602, 0.5395], ["Ge", 0.0892, 0.4188, 0.8295], ["O", 0.1454, 0.6902, 0.6147], ["O", 0.5952, 0.3178, 0.6411], ["O", 0.3048, 0.1495, 0.4684], ["O", 0.7108, 0.864, 0.3214], ["Ge", 0.5024, 0.039, 0.4931], ["O", 0.9144, 0.8761, 0.8509], ["O", 0.8682, 0.4453, 0.4398], ["O", 0.6407, 0.7086, 0.8604], ["Ge", 0.1694, 0.7441, 0.6805], ["O", 0.3247, 0.0198, 0.3738], ["O", 0.018, 0.3196, 0.8824], ["O", 0.7409, 0.9105, 0.7919], ["Ge", 0.8182, 0.6279, 0.3375], ["O", 0.3365, 0.2182, 0.337], ["O", 0.7686, 0.175, 0.272], ["O", 0.0353, 0.9077, 0.2281], ["O", 0.6931, 0.0938, 0.633], ["Ge", 0.7542, 0.119, 0.5704], ["Hf", 0.912, 0.0395, 0.4768], ["Hf", 0.9889, 0.7009, 0.5801], ["O", 0.636, 0.0466, 0.5218], ["Ge", 0.4388, 0.7959, 0.7126], ["Ge", 0.0486, 0.6243, 0.7801], ["O", 0.3813, 0.996, 0.8006], ["O", 0.3085, 0.6572, 0.5652], ["O", 0.7908, 0.3096, 0.6772], ["O", 0.0366, 0.9886, 0.6489], ["Ge", 0.7673, 0.7966, 0.82], ["O", 0.7829, 0.5871, 0.8383], ["O", 0.849, 0.5104, 0.6128], ["O", 0.3883, 0.2333, 0.77], ["Hf", 0.2851, 0.3622, 0.6659], ["O", 0.2273, 0.38, 0.3062], ["O", 0.7727, 0.8689, 0.6822], ["O", 0.3309, 0.8455, 0.6942], ["O", 0.5836, 0.6204, 0.4772], ["O", 0.8765, 0.5265, 0.3247], ["Hf", 0.0436, 0.0706, 0.5794], ["Ge", 0.9209, 0.2044, 0.2869], ["O", 0.297, 0.0242, 0.2642], ["Ge", 0.1557, 0.0702, 0.6976], ["Ge", 0.6661, 0.7698, 0.4423], ["O", 0.4889, 0.2942, 0.5448], ["O", 0.5523, 0.1849, 0.462], ["Hf", 0.1903, 0.0974, 0.3984], ["O", 0.2374, 0.8224, 0.8803], ["O", 0.8683, 0.0732, 0.5606], ["O", 0.5855, 0.9338, 0.7179], ["O", 0.5327, 0.956, 0.3067], ["O", 0.1778, 0.0138, 0.8377], ["Hf", 0.4029, 0.1732, 0.6015], ["Ge", 0.2214, 0.6778, 0.3127], ["O", 0.8816, 0.2094, 0.4654], ["O", 0.0853, 0.1863, 0.5074], ["Ge", 0.0039, 0.1897, 0.7554], ["Ge", 0.4405, 0.4834, 0.4559], ["Ge", 0.4671, 0.2603, 0.4785], ["Ge", 0.0359, 0.9892, 0.8131], ["Ge", 0.405, 0.1034, 0.75], ["Ge", 0.1453, 0.5591, 0.5781], ["O", 0.4388, 0.6947, 0.6657], ["O", 0.2064, 0.1837, 0.2436], ["O", 0.9071, 0.6709, 0.3979], ["O", 0.157, 0.2383, 0.4014], ["Ge", 0.391, 0.1095, 0.3171], ["Ge", 0.7355, 0.9528, 0.7266], ["Ge", 0.3081, 0.3065, 0.2858], ["O", 0.2665, 0.461, 0.7215], ["O", 0.1147, 0.8382, 0.5359], ["O", 0.1233, 0.4278, 0.5334], ["O", 0.1372, 0.6238, 0.7258], ["O", 0.1381, 0.7472, 0.3387], ["O", 0.2171, 0.0805, 0.5665], ["O", 0.4578, 0.4111, 0.2623], ["O", 0.0249, 0.3366, 0.77], ["Hf", 0.884, 0.9243, 0.3451], ["O", 0.3444, 0.7556, 0.3604], ["Ge", 0.3513, 0.5449, 0.7761], ["Hf", 0.9963, 0.5597, 0.3859], ["O", 0.9026, 0.5583, 0.7503], ["Hf", 0.177, 0.403, 0.3799], ["O", 0.5599, 0.1561, 0.7296], ["O", 0.3514, 0.505, 0.4095], ["O", 0.1249, 0.5253, 0.3367], ["O", 0.3822, 0.0293, 0.5382], ["O", 0.652, 0.5565, 0.3397], ["O", 0.0979, 0.0052, 0.3304], ["O", 0.8602, 0.1099, 0.7227], ["O", 0.7962, 0.7852, 0.4091], ["Ge", 0.153, 0.027, 0.2644], ["O", 0.2906, 0.1909, 0.6575], ["O", 0.0809, 0.4538, 0.4312], ["O", 0.1019, 0.7083, 0.4395], ["O", 0.0286, 0.1292, 0.8144], ["Hf", 0.7196, 0.7043, 0.5533], ["Ge", 0.425, 0.6446, 0.6009], ["O", 0.7522, 0.5946, 0.689], ["Hf", 0.2627, 0.8413, 0.4045], ["O", 0.0507, 0.5382, 0.8334], ["O", 0.3441, 0.4803, 0.6063], ["O", 0.8671, 0.6839, 0.5154], ["O", 0.9819, 0.9475, 0.5212], ["O", 0.4103, 0.7083, 0.771], ["O", 0.7491, 0.8627, 0.4975], ["O", 0.4771, 0.6365, 0.3018], ["O", 0.4787, 0.086, 0.6332], ["O", 0.5508, 0.191, 0.3054], ["Hf", 0.8877, 0.8015, 0.6871], ["Ge", 0.6942, 0.4828, 0.6372], ["O", 0.462, 0.4206, 0.6879], ["Ge", 0.23, 0.9939, 0.5128], ["O", 0.8394, 0.2925, 0.5635], ["O", 0.878, 0.7741, 0.306], ["H", 0.9768, 0.8429, 0.2531], ["H", 0.2672, 0.624, 0.233], ["H", 0.7429, 0.7134, 0.2476], ["H", 0.1058, 0.351, 0.2558], ["H", 0.3213, 0.8549, 0.8947], ["H", 0.753, 0.5104, 0.8582], ["H", 0.6419, 0.634, 0.8718], ["H", 0.0192, 0.2417, 0.8779]]}, "definitions": "The barrier for holes is the channel's valence edge less the insulator's, and that for electrons is the insulator's conduction edge less the channel's. By our own rule, the glass's valence edge passes over one filled level for every 20 anions, which in oxides usually puts it 0.2 to 0.7 eV under the highest, and with nitrogen can put it further. Its conduction edge passes over up to as many empty levels that are spread over fewer than ten atoms.", "run_times": ["r²SCAN and HSE06 on the channel in our DFT code, 2 runs (3 to 12 atoms): 17 to 235 s each on 16 vCPUs (AMD EPYC, Intel Xeon).", "melt, quench and vibrations of the glass with PET-MAD, 6 runs (111 atoms): 2,242 to 2,909 s each on 4 vCPUs (AMD EPYC).", "r²SCAN relaxation of the glass in our DFT code, 6 runs (111 atoms): 162 to 898 s each on 16 vCPUs (AMD EPYC).", "levels of the glass in our DFT code, once with HSE06 and twice with dielectric-dependent PBE0, 6 runs (111 atoms): 508 to 974 s each on 16 vCPUs (AMD EPYC).", "melt and quench of the film with PET-MAD, 16 runs (162 atoms): 1,627 to 1,963 s each on 4 vCPUs (AMD EPYC, Intel Xeon).", "relaxation of the sheet on the film with PET-MAD and D3, 16 runs (198 atoms): 439 to 811 s each on 4 vCPUs (AMD EPYC, Intel Xeon).", "r²SCAN+rVV10 relaxation of the stack in our DFT code, 16 runs (198 atoms): 137 to 409 s each on 16 vCPUs (AMD EPYC)."]}